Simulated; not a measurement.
{"formula": "Sr2Pt2Au", "space_group": "Immm", "property": "plasma frequency and Fermi velocity", "method": {"name": "r²SCAN", "program": "The DFT code and BoltzTraP2 26.3.1", "known_error": "In our tests on 28 metals, its plasma frequencies missed the measured ones by 13% in the median and were mostly too high, most of all in the magnets Fe and FeSn, at 1.7 and 2.6 times the measured."}, "notes": ["BoltzTraP2 interpolated the bands from 298 irreducible k-points. The sums over the Fermi surface are at 300 K, without spin–orbit coupling. The plasma frequency is Drude's, unscreened. All electrons are taken to have one mean free path λ, which isn't calculated. Correlations that make electrons heavier are left out."], "values": {"plasma_frequency_eV": 4.0, "rms_fermi_velocity_1e5_m_per_s": 6.74, "resistivity_times_mean_free_path_1e-16_ohm_m2": 21.9, "lowest_plasma_frequency_eV": 3.17, "highest_plasma_frequency_eV": 4.8, "resistivity_times_mean_free_path_along_best_axis_1e-16_ohm_m2": 17.3, "resistivity_times_mean_free_path_along_worst_axis_1e-16_ohm_m2": 35.4}, "structure": {"cell": {"a": 4.663, "b": 5.693, "c": 8.964}, "sites": [["Sr", "4i", 0, 0, 0.3022], ["Pt", "4g", 0, 0.2646, 0], ["Au", "2b", 0, 0.5, 0.5]], "relaxed_in": "r²SCAN", "starting_structure": "a calculated one from the Alexandria database"}, "ground_state": {"method": "r²SCAN", "program": "dft", "energy_above_hull_meV_per_atom": 18, "magnetic_order": "none"}, "notes_on_the_results": {"notes": ["The plasma frequency is 4.80 eV along b, 3.86 along a and 3.17 along c, with a root mean square of 4.00. On their own k-mesh, these sums have 0.32 states per eV and atom at the Fermi level.", "The resistivity times λ is 17.3 × 10⁻¹⁶ Ω m² along b, 19.6 along a and 35.4 along c, with a harmonic mean of 21.9."]}, "run_times": {"this_property": ["r²SCAN single point with band energies, 3 runs (5 atoms, 432 k-points): from 12 s (bands at 110 k-points) to 27 s (bands at 320 k-points) on 4 vCPUs (AMD EPYC), summing to 65 s.", "BoltzTraP2, band interpolation and Boltzmann transport, 2 runs (5 atoms, 3 bands): 7 s (110 irreducible k-points) and 7 s (298 irreducible k-points) on 4 vCPUs (AMD EPYC).", "Together these used 5.3 vCPU-minutes."]}}